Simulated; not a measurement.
{"formula": "Ta3Pd2", "space_group": "I4/mmm", "property": "Bader charges", "method": {"name": "r²SCAN, with Bader's analysis of the density", "program": "our DFT code", "known_error": "In our tests on over 100 crystals, our DFT code's and VASP's mean charges of an element differed by 0.01 e in the median, and by about 0.3 e at most, in perchlorates, where our DFT code's match a calculation with all the electrons."}, "notes": ["Sites are numbered by element in the order of the structure's list, and are given only where an element's atoms differ by 0.05 e or more.", "A Bader charge is not an oxidation state: in a salt it's usually smaller, and in an alloy it also counts how the atoms share the space.", "Our own script averages the atoms' charges, and gives any maximum of the density on a bond between two like atoms of a non-metal or metalloid to those atoms.", "Electrons between the atoms, as in an electride, count as an atom's unless the density has a maximum there.", "The values leave out spin–orbit coupling."], "values": {"mean_charges_e": {"Ta": 0.54, "Pd": -0.81}, "charges_of_unlike_sites_e": {"Ta1": 0.14, "Ta2": 0.74}, "mean_basin_volumes_Å3": {"Ta": 16.2, "Pd": 17.5}}, "structure": {"cell": {"a": 3.279, "c": 15.525}, "sites": [["Ta", "2a", 0, 0, 0], ["Ta", "4e", 0, 0, 0.3923], ["Pd", "4e", 0, 0, 0.1984]], "relaxed_in": "r²SCAN", "starting_structure": "a calculated one from the Open Quantum Materials Database"}, "ground_state": {"method": "r²SCAN", "program": "our DFT code", "energy_above_hull_meV_per_atom": 2, "magnetic_order": "none"}, "run_times": {"this_property": ["Our DFT code, r²SCAN single point with Bader charges (5 atoms, 1,125 k-points): 20 s on 4 vCPUs (AMD EPYC)."]}}